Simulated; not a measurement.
{"formula": "Ca2AuSn", "space_group": "P4/mmm", "property": "plasma frequency and Fermi velocity", "method": {"name": "r²SCAN", "program": "The DFT code and BoltzTraP2 26.3.1", "known_error": "In our tests on 28 metals, its plasma frequencies missed the measured ones by 13% in the median and were mostly too high, most of all in the magnets Fe and FeSn, at 1.7 and 2.6 times the measured."}, "notes": ["BoltzTraP2 interpolated the bands from 1176 irreducible k-points. The sums over the Fermi surface are at 300 K, without spin–orbit coupling. The plasma frequency is Drude's, unscreened. All electrons are taken to have one mean free path λ, which isn't calculated. Correlations that make electrons heavier are left out."], "caution": "The crystal's structure or ground state is in some doubt; see the notes after the results.", "values": {"plasma_frequency_eV": 5.71, "rms_fermi_velocity_1e5_m_per_s": 8.71, "resistivity_times_mean_free_path_1e-16_ohm_m2": 14.4, "lowest_plasma_frequency_eV": 3.47, "highest_plasma_frequency_eV": 6.55, "resistivity_times_mean_free_path_along_best_axis_1e-16_ohm_m2": 10.9, "resistivity_times_mean_free_path_along_worst_axis_1e-16_ohm_m2": 40.5}, "structure": {"cell": {"a": 3.586, "c": 8.003}, "sites": [["Ca", "2g", 0, 0, 0.2268], ["Au", "1c", 0.5, 0.5, 0], ["Sn", "1d", 0.5, 0.5, 0.5]], "relaxed_in": "r²SCAN", "starting_structure": "a calculated one from the Alexandria database"}, "ground_state": {"method": "r²SCAN", "program": "dft", "energy_above_hull_meV_per_atom": 34, "magnetic_order": "none"}, "notes_on_the_results": {"notes": ["The plasma frequency is 6.55 eV in the ab plane and 3.47 along c, with a root mean square of 5.71. On their own k-mesh, these sums have 0.42 states per eV and atom at the Fermi level.", "The resistivity times λ is 10.9 × 10⁻¹⁶ Ω m² in the ab plane and 40.5 along c, with a harmonic mean of 14.4.", "The remaining notes are on the crystal's structure and ground state.", "Learned potentials relaxed some other structures of this formula and put them higher, and DFT didn't calculate them, so one may still be lower."]}, "run_times": {"this_property": ["r²SCAN single point with band energies, 6 runs (4 atoms, 432 k-points): from 10 s (bands at 75 k-points) to 14 s (bands at 455 k-points) on 4 vCPUs (AMD EPYC), summing to 76 s.", "r²SCAN single point with band energies (4 atoms, 432 k-points, bands at 1,176 k-points): 12 s on 16 vCPUs (AMD EPYC).", "BoltzTraP2, band interpolation and Boltzmann transport, 4 runs (4 atoms, 4 bands): from 11 s (75 irreducible k-points) to 17 s (1,176 irreducible k-points) on 4 vCPUs (Intel Xeon), summing to 50 s.", "Together these used 12 vCPU-minutes."]}}